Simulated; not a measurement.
{"material": "amorphous HfAl₂O₅", "defect": "interstitial B", "method": "These results are calculated by density functional theory, in the hybrid HSE06 unless a key names another functional. The film is modelled by 6 periodic cells, with no surface, which were chosen from 8 for a low energy and a wide gap. First the learned potential PET-MAD-S 1.6 quenched them from the melt at about 70 K/ps, with springs to keep hot anions from pairing. r²SCAN then aged each by keeping whichever of over 100 local disturbances lowered it, and r²SCAN+rVV10 relaxed it to zero stress. Plain r²SCAN then relaxed its atoms once more. Each site is a random hollow of a cell. The film only relaxes about the defect, and isn't melted or annealed with it, so an impurity that was there during growth may be bonded otherwise. The search can move the defect by a bond or more, and to another place at each charge. Our plane-wave PAW DFT code relaxed each charge at fixed volume and spin, first in r²SCAN (500 eV) from distorted starts and from the neighbouring charges' structures, and then in HSE06 (450 eV) from the best of those, at the k-point (¼, ¼, ¼), with Γ too for the band edges. Spin–orbit coupling and zero-point motion are left out. Charged cells have Kumagai and Oba's correction, and vertical levels that of Gake et al., both in our own code, with the film's dielectric constants from perturbation theory in r²SCAN, at Γ in one to three of its cells.", "known_error": "In our tests, mostly on vacancies, H and main-group guests in oxides and nitrides, a site's thermodynamic level in HSE06 moved by 0.05 eV in VASP at the same structures (root mean square), by 0.2 in a cell four times as large, and by 0.2 with 60% more starts, which moved a mean of six sites by 0.1. Most hardly moved, and a few by 1 eV or more. Those starts moved HSE06's vertical levels by 0.4 eV, and formation energies in both HSE06 and r²SCAN by 0.2, apart from two sites in Si₃N₄. Where we compared them, HSE06's gaps of such cells lay from about 1.5 eV under measured ones (SiO₂ and AlN) to about 1 over (Nb₂O₅), so whether a level near an edge is in a real film's gap isn't settled.", "check_against_measurements": "In HSE06, eleven vertical levels in amorphous oxides were 0.9 eV from measured absorption, photoemission and detrapping energies (root mean square), which misses our bar of 0.6, though an absorption also has the attraction that these leave out. The error in a change was 1.2 eV, against 2.1 for predicting none. HSE06's thermodynamic levels in two silicate glasses failed against redox potentials in melts: under 80% of pairs were in order, and changes were worse than predicting none. A melt compensates each charge and these cells don't, and the errors follow the defect's charge, by about 1 eV for each unit.", "definitions": "A level is the Fermi level at which two relaxed charges are equal in energy, whatever barrier lies between them. A vertical level keeps the atoms of its first charge, and has no attraction between electron and hole. Each method's edges are its own highest filled and lowest empty levels of the same cell with nothing added. They can be tail states, and they and the film's own traps can lie on the miscoordinated atoms that a fast quench leaves. U is the level at which a charge gains an electron less that at which it loses one. It is given only at sites where every carrier is on or beside the defect, and the spin on the B changes in both steps with no bond between anions made or broken, so its mean needn't be the difference of the mean levels. A carrier counts as spread if under about half of it lies in a sphere of 15 atoms' volume. So small a cell can't hold a shallow, hydrogen-like state. A state with no unpaired electron is spin-restricted. Each method has its own state of each charge, which is the lowest that it found, except that one with a spread carrier has to be 0.7 eV lower to count, and one with a carrier trapped elsewhere 0.5 eV. Charges that weren't tried can be lower, as the film itself can trap further carriers. A bond is any contact within 0.45 Å of the covalent radii's sum that no third atom bridges at over 80°. Formation energies have the Fermi level at the method's own valence edge, and exchange atoms with α-rhombohedral B. They leave out what the glass itself gained, where undoing the defect shows a gain. If the B held all the change, its formal valence would be the charge. An atom's spin or share is that in its Voronoi cell.", "charges_tried": ["+3", "+2", "+1"], "site": "2 of 6", "place_angstrom": [0.44, 2.18, 8.42], "the_host_cells_atoms_by_number_of_bonds_in_r2scan": {"Al": {"4": 13, "5": 8, "6": 7}, "Hf": {"6": 6, "7": 7, "8": 1}, "O": {"2": 2, "3": 49, "4": 19}}, "structure_before_relaxing_made_from_the_r2scan_host": {"lattice_angstrom": [[10.732, -0.236, -0.228], [-0.23, 10.615, 0.02], [-0.227, 0.023, 10.949]], "positions_angstrom": {"Al1": [4.7, 9.43, 9.65], "Al2": [2.92, 1.14, 8.83], "Al3": [5.49, 3.4, 0.52], "Al4": [5.31, 6.59, 3.25], "Al5": [2.24, 4.52, 8.93], "Al6": [5.73, 9.26, 7.14], "Al7": [6.22, 8.2, 0.74], "Al8": [2.58, 7.55, 4.81], "Al9": [5.25, 9.54, 4.17], "Al10": [9.05, 7.23, 0.06], "Al11": [7.95, 2.32, 3.15], "Al12": [4.5, 2.11, 3.25], "Al13": [7.86, 7.38, 3.32], "Al14": [5.04, 6.18, 6.59], "Al15": [5.91, 1.43, 9.15], "Al16": [9.43, 2.27, 7.7], "Al17": [-0.6, 1.37, 5.15], "Al18": [4.65, 0.27, 1.13], "Al19": [2.67, 4.89, 3.55], "Al20": [5.08, 3.78, 8.22], "Al21": [10.55, 3.86, 3.59], "Al22": [0.62, 2.43, 10.45], "Al23": [8.09, 4.91, 1.52], "Al24": [1.06, 1.83, 2.57], "Al25": [8.66, 4.99, 9.36], "Al26": [5.43, 4.01, 4.84], "Al27": [6.66, 6.83, 8.88], "Al28": [0.74, 5.28, 6.14], "Hf29": [8.53, -0.19, 9.1], "Hf30": [0.55, 10.45, 7.16], "Hf31": [2.9, 3.01, 6.3], "Hf32": [6.69, 1.67, 5.87], "Hf33": [3.79, 6.57, 0.07], "Hf34": [2.6, 7.97, 8.03], "Hf35": [10.46, 7.96, 4.89], "Hf36": [9.47, 9.7, 1.72], "Hf37": [1.23, 9.52, 10.48], "Hf38": [2.37, 10.08, 3.18], "Hf39": [0.43, 5.35, 0.76], "Hf40": [8.85, 2.06, 0.38], "Hf41": [9.8, 7.6, 8.19], "Hf42": [8.47, 5.2, 6.17], "O43": [7.37, 1.32, 10.04], "O44": [5.61, 3.12, 9.79], "O45": [8.56, 1.0, 2.12], "O46": [9.34, 3.96, -0.15], "O47": [6.26, 10.12, 8.63], "O48": [1.96, 6.53, 0.77], "O49": [9.52, 6.05, 1.44], "O50": [4.96, 7.33, 1.59], "O51": [9.13, 8.64, 3.42], "O52": [10.24, 9.81, 8.72], "O53": [1.07, 6.51, 4.94], "O54": [5.51, 7.72, 10.0], "O55": [2.69, 1.59, 3.19], "O56": [4.2, 3.96, 3.42], "O57": [10.38, 6.22, 6.79], "O58": [1.9, 4.11, 4.96], "O59": [4.45, 4.78, 0.48], "O60": [4.18, 9.16, 7.9], "O61": [0.35, -0.11, 5.1], "O62": [10.02, 4.21, 5.24], "O63": [8.95, 3.92, 7.9], "O64": [4.89, 0.15, 2.99], "O65": [1.16, 4.1, 10.24], "O66": [5.64, 5.45, 8.22], "O67": [8.44, 1.53, 4.71], "O68": [5.61, 9.82, 0.44], "O69": [3.46, 6.46, 3.61], "O70": [-0.24, 8.7, 0.62], "O71": [7.01, 5.95, 2.56], "O72": [1.09, 4.65, 2.64], "O73": [3.33, 3.12, 8.55], "O74": [2.4, 1.25, 7.08], "O75": [1.44, 8.68, 6.45], "O76": [8.18, 8.29, 9.41], "O77": [8.15, 6.2, 7.97], "O78": [7.16, 3.35, 1.19], "O79": [6.3, 2.51, 3.73], "O80": [7.91, 8.2, 1.21], "O81": [7.03, 3.76, 5.82], "O82": [9.57, 8.8, 6.56], "O83": [0.73, 0.12, 2.37], "O84": [0.29, 2.5, 1.15], "O85": [4.73, 2.02, 1.36], "O86": [9.45, 0.06, -0.01], "O87": [5.92, 10.25, 5.67], "O88": [3.42, 6.95, 6.39], "O89": [2.99, 6.09, 9.05], "O90": [5.65, 2.14, 7.56], "O91": [9.93, 6.18, 9.88], "O92": [-0.16, 1.77, 6.82], "O93": [1.49, 4.33, 7.38], "O94": [4.53, 2.18, 5.2], "O95": [6.24, 8.18, 3.67], "O96": [9.89, 1.83, 9.33], "O97": [4.4, 0.63, 9.7], "O98": [8.98, 3.76, 2.75], "O99": [2.82, 10.04, 1.22], "O100": [1.99, 10.06, 8.61], "O101": [8.11, 1.12, 7.39], "O102": [6.15, 7.59, 7.14], "O103": [7.46, 5.95, 10.43], "O104": [1.76, 1.18, 10.21], "O105": [3.13, 8.56, 10.18], "O106": [1.31, 8.53, 3.74], "O107": [0.9, 7.92, 9.18], "O108": [0.13, 2.37, 3.92], "O109": [3.63, 9.02, 4.52], "O110": [5.69, 5.81, 4.9], "O111": [8.69, 6.62, 4.74], "O112": [4.43, 4.34, 6.48], "B113": [0.44, 2.18, 8.42]}}, "gap_in_hse06_ev": 5.89, "gap_in_r2scan_ev": 4.81, "levels": [{"charges": "+3/+2", "above_valence_edge_in_hse06_ev": 4.17, "below_conduction_edge_in_hse06_ev": 1.72, "above_valence_edge_in_r2scan_ev": 3.28}, {"charges": "+2/+1", "above_valence_edge_in_hse06_ev": 3.46, "below_conduction_edge_in_hse06_ev": 2.42, "above_valence_edge_in_r2scan_ev": 2.71}, {"charges": "+3/+1", "above_valence_edge_in_hse06_ev": 3.82, "below_conduction_edge_in_hse06_ev": 2.07, "above_valence_edge_in_r2scan_ev": 3.0}], "vertical_levels": [{"from_charge": "+2", "to_charge": "+3", "above_valence_edge_in_hse06_ev": 1.52, "below_conduction_edge_in_hse06_ev": 4.37}, {"from_charge": "+2", "to_charge": "+1", "above_valence_edge_in_hse06_ev": 5.29, "below_conduction_edge_in_hse06_ev": 0.6}, {"from_charge": "+1", "to_charge": "+2", "above_valence_edge_in_hse06_ev": 1.17, "below_conduction_edge_in_hse06_ev": 4.72}], "u_by_charge_in_hse06_ev": {"+2": -0.7}, "states_in_hse06": [{"charge": "+3", "unpaired_electrons": 0, "lowest_of_the_charges_tried_at_fermi_levels": "below 3.82 eV", "formation_energy_in_r2scan_ev": -5.88, "correction_included_in_hse06_ev": 1.25, "bonds_of_the_added_B": "O at 1.41, O at 1.50, O at 1.50, O at 1.50 Å", "other_minima": [{"uncorrected_energy_over_this_in_hse06_ev": 0.16, "unpaired_electrons": 0}], "unpaired_electrons_tried_in_either_method": [0], "starts": {"HSE06": 2, "r²SCAN": 10}, "largest_force_ev_per_angstrom": 0.033, "relaxed_positions_of_atoms_that_moved_over_0.15_angstrom": {"Al2": [2.88, 1.2, 8.98], "Al16": [9.0, 2.24, 7.95], "Al17": [-0.63, 1.61, 5.23], "Al19": [2.6, 4.92, 3.73], "Al21": [10.4, 3.92, 3.46], "Al22": [0.75, 2.49, 10.56], "Al23": [7.98, 5.0, 1.46], "Al26": [5.56, 4.12, 4.77], "Al28": [0.73, 5.12, 6.16], "Hf29": [8.54, -0.35, 9.09], "Hf30": [0.55, 10.23, 7.15], "Hf31": [3.14, 2.85, 6.22], "Hf35": [10.46, 7.73, 4.86], "O43": [7.84, 1.71, 9.5], "O46": [9.55, 3.87, -0.28], "O53": [1.18, 6.38, 4.99], "O56": [4.1, 3.86, 3.65], "O58": [1.96, 4.06, 5.21], "O61": [0.44, 0.25, 5.31], "O62": [9.98, 4.29, 5.11], "O63": [8.65, 3.91, 7.96], "O65": [1.41, 4.11, 10.47], "O74": [1.75, 1.7, 7.45], "O82": [9.7, 8.68, 6.51], "O86": [9.33, 0.19, -0.06], "O92": [-0.43, 2.41, 6.79], "O93": [1.15, 4.06, 7.65], "O94": [4.43, 1.74, 5.25], "O96": [10.64, 2.13, 8.77], "O98": [8.87, 3.73, 2.62], "O101": [8.23, 0.82, 7.23], "O104": [1.82, 1.14, 10.4], "O112": [4.55, 4.24, 6.41], "B113": [0.62, 2.65, 7.71]}}, {"charge": "+2", "unpaired_electrons": 1, "carriers": "on or beside the defect", "formation_energy_in_r2scan_ev": -2.6, "correction_included_in_hse06_ev": 0.62, "bonds_of_the_added_B": "O at 1.43, O at 1.45, O at 1.45 Å", "atoms_with_most_spin": [{"atom": "B113", "spin": 0.5}], "other_minima": [{"uncorrected_energy_over_this_in_hse06_ev": 0.16, "unpaired_electrons": 1}], "unpaired_electrons_tried_in_either_method": [1], "starts": {"HSE06": 2, "r²SCAN": 20}, "largest_force_ev_per_angstrom": 0.014, "relaxed_positions_of_atoms_that_moved_over_0.15_angstrom": {"Al2": [2.88, 1.34, 9.14], "Al12": [4.7, 1.98, 3.13], "Al16": [9.23, 2.31, 7.89], "Al17": [-0.61, 1.51, 5.22], "Al18": [4.69, 0.26, 0.95], "Al20": [4.98, 3.64, 8.1], "Al26": [5.63, 4.07, 4.77], "Al27": [6.54, 6.7, 8.84], "Hf31": [3.15, 2.69, 5.44], "O55": [2.71, 1.59, 3.38], "O56": [4.08, 3.77, 3.66], "O57": [10.41, 6.1, 6.89], "O61": [0.23, 0.02, 5.25], "O63": [8.82, 3.95, 7.99], "O64": [4.97, 0.1, 2.86], "O66": [5.51, 5.35, 8.08], "O73": [3.31, 3.07, 8.75], "O74": [2.01, 1.72, 6.78], "O79": [6.34, 2.7, 3.67], "O87": [6.07, 10.14, 5.66], "O89": [2.84, 6.03, 8.98], "O90": [5.56, 1.97, 7.54], "O92": [-0.24, 2.11, 6.93], "O93": [1.23, 4.02, 7.47], "O94": [4.73, 1.58, 5.02], "O96": [9.78, 1.85, 9.46], "O97": [4.39, 0.63, 9.86], "O100": [2.02, 10.4, 8.56], "O104": [1.74, 1.16, 10.5], "O107": [0.89, 8.11, 9.05], "O112": [4.43, 3.99, 6.29], "B113": [1.05, 2.58, 7.41]}}, {"charge": "+1", "unpaired_electrons": 0, "carriers": "on or beside the defect", "lowest_of_the_charges_tried_at_fermi_levels": "above 3.82 eV", "formation_energy_in_r2scan_ev": 0.11, "correction_included_in_hse06_ev": 0.19, "bonds_of_the_added_B": "O at 1.49, O at 1.53, O at 1.54 Å", "unpaired_electrons_tried_in_either_method": [0, 2], "starts": {"HSE06": 2, "r²SCAN": 30}, "largest_force_ev_per_angstrom": 0.026, "relaxed_positions_of_atoms_that_moved_over_0.15_angstrom": {"Al2": [2.68, 1.24, 8.97], "Al16": [9.22, 2.27, 7.88], "Al17": [-0.52, 1.63, 5.23], "Al22": [0.62, 2.38, 10.26], "Al26": [5.68, 4.17, 4.72], "Al28": [0.81, 5.14, 6.15], "Hf30": [0.46, 10.27, 7.15], "Hf31": [3.28, 2.92, 6.14], "Hf35": [10.49, 7.76, 4.85], "O52": [10.05, 9.8, 8.63], "O56": [4.21, 3.88, 3.6], "O58": [2.07, 4.12, 5.12], "O61": [0.33, 0.13, 5.23], "O73": [3.45, 3.24, 8.42], "O74": [2.09, 1.57, 7.11], "O82": [9.65, 8.64, 6.48], "O86": [9.27, -0.02, 0.06], "O92": [-0.17, 2.06, 7.02], "O93": [1.27, 3.99, 7.49], "O94": [4.54, 1.77, 5.18], "O96": [9.7, 1.77, 9.46], "O100": [1.9, 10.18, 8.59], "O104": [1.71, 1.01, 10.52], "O110": [5.77, 5.94, 4.86], "O112": [4.66, 4.32, 6.36], "B113": [1.05, 2.49, 7.77]}}]}